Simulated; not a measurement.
{"formula": "Hf3Co8Ni", "space_group": "R3m", "property": "magnetic ground state among collinear orders", "method": {"name": "r²SCAN", "program": "dft", "known_error": "On metals of V to Ni other than oxides and halides in our tests, it told rightly whether a magnet has a net moment or is an antiferromagnet in 82 of 96, made strong magnets' net moments 14% too large on average, and gave moments to 13 of 22 that have no magnetic order. Its competing phases and elements may have used any of our builds. Put on one zero, their energies agreed within 0.13 meV per atom in nine of ten, but about one magnetic run in fifty ended in another state."}, "notes": ["The moments are spins alone, and a site's is that within a sphere whose radius is about 0.4 of its atom's shortest bond.", "A label such as Hf1 counts that element's sites, in the structure's order.", "The values with spin–orbit coupling rest on a further run, with no atom moved and the spins started along c. All the others leave it out.", "Moments that are too large can reverse the polarisation's sign, as they do in iron.", "r²SCAN puts the magnetic metals Cr, Fe and Co too low in energy beside many of their compounds, so one that has been made can seem unstable, most of all where that element is among its competing phases.", "In our tests r²SCAN made most magnetic metals' net moments too large, a few by over half. A weak moment can be several times too large, and even a large one may not be real."], "caution": "Some of these results are doubtful; see the notes after them.", "values": {"magnetic_order": "ferromagnetic", "kind_of_order_is_decided_in_this_method": true, "net_moment_μB_per_formula_unit": 10.51, "magnetisation_T": 0.78, "site_moments_μB": {"Hf1": -0.25, "Hf2": -0.29, "Hf3": -0.3, "Co1": 1.75, "Co2": 1.58, "Co3": 1.55, "Co4": 1.5, "Ni": 0.49}, "spin_polarisation_at_fermi_level_percent": -45, "with_spin_orbit": {"sizes_of_spin_moments_μB": {"Hf": 0.28, "Co": {"from": 1.5, "to": 1.74}, "Ni": 0.49}, "net_spin_moment_μB_per_formula_unit": 10.45}, "without_it_on_the_same_k_points": {"sizes_of_spin_moments_μB": {"Hf": 0.28, "Co": {"from": 1.5, "to": 1.75}, "Ni": 0.5}, "net_spin_moment_μB_per_formula_unit": 10.45}, "list_of_orders": [{"order": "parallel spins", "energy_meV_per_magnetic_atom": 0}, {"order": "spins opposed in none of the Co1–Co3 pairs at 2.37 Å, none of the Co1–Co4 pairs at 2.38 Å, all of the Co2–Co3 pairs at 2.40 Å and none of the Co2–Co4 pairs at 2.43 Å", "energy_meV_per_magnetic_atom": 36}, {"order": "spins opposed in none of the Co1–Co3 pairs at 2.37 Å, none of the Co1–Co4 pairs at 2.38 Å, none of the Co2–Co3 pairs at 2.40 Å and all of the Co2–Co4 pairs at 2.43 Å", "energy_meV_per_magnetic_atom": 37}, {"order": "spins opposed in all of the Co1–Co3 pairs at 2.37 Å, none of the Co1–Co4 pairs at 2.38 Å, none of the Co2–Co3 pairs at 2.40 Å and none of the Co2–Co4 pairs at 2.43 Å", "energy_meV_per_magnetic_atom": 69}]}, "structure": {"cell": {"a": 4.813, "c": 23.417}, "sites": [["Hf", "3a", 0, 0, 0], ["Hf", "3a", 0, 0, 0.1301], ["Hf", "3a", 0, 0, 0.5165], ["Co", "3a", 0, 0, 0.3196], ["Co", "3a", 0, 0, 0.8185], ["Co", "9b", 0.1672, 0.8328, 0.4012], ["Co", "9b", 0.1694, 0.8306, 0.903], ["Ni", "3a", 0, 0, 0.6352]], "relaxed_in": "r²SCAN", "starting_structure": "a calculated one from the Alexandria database"}, "ground_state": {"method": "r²SCAN", "program": "dft", "energy_above_hull_meV_per_atom": 57}, "notes_on_the_results": {"notes": ["By their coarse meshes of k-points, the list's energies can be several meV off.", "The polarisation is averaged over about 0.1 eV, and is negative since it favours the minority spin.", "The opposed moments on Hf are too small to count in the order's name, and over 0.5 μB they would make it ferrimagnetic.", "This is the lowest state found from 21 collinear starts. The list's distances and energies, per Co, are from rougher runs with fewer k-points, on the structure relaxed from parallel spins. With the two compared states relaxed and with the full k-points, the best other state of short period (spins opposed in none of the Co1–Co3 pairs at 2.37 Å, all of Co1–Co4 at 2.38 Å, none of Co2–Co3 at 2.40 Å and all of Co2–Co4 at 2.43 Å) lies 65 meV per Co higher. An order that turns over less often, as with two layers up and two down, or unevenly, as with one spin in four, lies closer to parallel spins, at +28 meV per Co with the full k-points, but isn't counted as the best other state. At least one more order whose period is longer than the shortest in its direction lies closer too, and isn't counted either. The list leaves out further states, from +38 up."]}}